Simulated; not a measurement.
{"formula": "Ba2Pd5Au5", "space_group": "Pmmm", "property": "Bader charges", "method": {"name": "r²SCAN, with Bader's analysis of the density", "program": "our DFT code", "known_error": "In our tests on over 100 crystals, our DFT code's and VASP's mean charges of an element differed by 0.01 e in the median, and by about 0.3 e at most, in perchlorates, where our DFT code's match a calculation with all the electrons."}, "notes": ["Sites are numbered by element in the order of the structure's list, and are given only where an element's atoms differ by 0.05 e or more.", "A Bader charge is not an oxidation state: in a salt it's usually smaller, and in an alloy it also counts how the atoms share the space.", "Our own script averages the atoms' charges, and gives any maximum of the density on a bond between two like atoms of a non-metal or metalloid to those atoms.", "Electrons between the atoms, as in an electride, count as an atom's unless the density has a maximum there.", "The values leave out spin–orbit coupling."], "structure": {"cell": {"a": 4.431, "b": 5.692, "c": 9.884}, "sites": [["Ba", "1a", 0, 0, 0], ["Ba", "1g", 0, 0.5, 0.5], ["Pd", "1d", 0.5, 0, 0.5], ["Pd", "4v", 0.5, 0.2484, 0.2498], ["Au", "1f", 0.5, 0.5, 0], ["Au", "2q", 0, 0, 0.3334], ["Au", "2r", 0, 0.5, 0.1736]], "relaxed_in": "r²SCAN", "starting_structure": "a calculated one from the Open Quantum Materials Database"}, "values": {"mean_charges_e": {"Ba": 1.39, "Pd": -0.19, "Au": -0.36}, "charges_of_unlike_sites_e": {"Au1": -0.3, "Au2": -0.4, "Au3": -0.35}, "mean_basin_volumes_Å3": {"Ba": 24.4, "Pd": 19.3, "Au": 20.7}}, "ground_state": {"method": "r²SCAN", "program": "our DFT code", "energy_above_hull_meV_per_atom": 0, "magnetic_order": "none"}, "run_times": {"this_property": ["Our DFT code, r²SCAN single point with Bader charges (12 atoms, 360 k-points): 17 s on 16 vCPUs (AMD EPYC)."]}}